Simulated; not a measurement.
{"formula": "ScSnTe3", "space_group": "P2_1/m", "property": "one free layer's structure and bands, and the energy to peel it off the crystal", "method": {"name": "r²SCAN+rVV10", "program": "dft", "known_error": "In our tests its exfoliation energies lay within the wide scatter of measurements for three crystals and 35% under the one measurement for a fourth, and of gapless layers only graphene has been compared, whose work function it put 0.3 eV too low."}, "notes": ["The layer's values leave out spin–orbit coupling.", "The shortest contact between the crystal's layers is Te–Te.", "The layer was relaxed with about 14 Å of vacuum between its images, keeping its symmetry, and wasn't tested for distortions or unstable vibrations. Its cell is converged to about 0.3% by its stress, with any steps made between relaxations in fixed cells.", "The space group and the ground state are the bulk crystal's, as are the sizes of the errors in the later notes, though their warnings about the method hold for the layer too."], "caution": "Some of these results are doubtful; see the notes after them.", "values": {"exfoliation_energy_meV_per_Å2": 18.0, "exfoliation_energy_meV_per_atom": 55, "exfoliation_energy_from_a_better_stacking_meV_per_Å2": 19.0, "layer_band_gap_eV": 0.0, "layer_states_at_fermi_level_per_eV_per_atom": 0.35, "layer_work_function_eV": 5.5, "layer_magnetic_order": "none", "layer_thickness_between_outermost_nuclei_Å": 7.09, "layer_strain_when_freed_percent": {"least": -0.4, "greatest": 0.1}, "layer_spacing_in_the_crystal_Å": 10.27, "shortest_contact_between_layers_Å": 3.98}, "structure": {"free_layer": {"layer_group_in_its_standard_setting": "p2_1/m11", "cell": {"a": 4.147, "b": 7.412, "gamma": 90.0}, "columns": ["element", "x", "y", "height_Å"], "atoms": [["Sc", 0.75, 0.0738, -1.782], ["Sc", 0.25, 0.9262, 1.782], ["Sn", 0.25, 0.5759, -2.105], ["Sn", 0.75, 0.4241, 2.105], ["Te", 0.75, 0.3858, -3.546], ["Te", 0.25, 0.9225, -3.429], ["Te", 0.25, 0.2415, -0.026], ["Te", 0.75, 0.7585, 0.026], ["Te", 0.75, 0.0775, 3.429], ["Te", 0.25, 0.6142, 3.546]], "relaxed_in": "r²SCAN+rVV10"}, "bulk_crystal": {"cell": {"a": 7.439, "b": 4.144, "c": 10.272, "beta": 90.45}, "sites": [["Sc", "2e", 0.0728, 0.25, 0.3272], ["Sn", "2e", 0.4257, 0.25, 0.705], ["Te", "2e", 0.0805, 0.25, 0.8332], ["Te", "2e", 0.3828, 0.25, 0.1545], ["Te", "2e", 0.7593, 0.25, 0.5022]], "relaxed_in": "r²SCAN+rVV10", "starting_structure": "a calculated one from the Alexandria database"}}, "ground_state": {"method": "r²SCAN+rVV10", "program": "dft", "energy_above_hull_meV_per_atom": 49, "magnetic_order": "none"}, "notes_on_the_results": {"notes": ["By an estimate from runs of rigid layers, the crystal would gain 1.1 meV/Å² by sliding its layers to another stacking."]}, "run_times": {"this_property": ["r²SCAN+rVV10 single point, 14 runs (10 atoms): from 15 s (112 k-points, cell with vacuum) to 56 s (784 k-points) on 16 vCPUs (AMD EPYC), summing to 7.4 min.", "r²SCAN+rVV10 relaxation in a fixed cell, 4 runs (10 atoms, 112 k-points, cell with vacuum): from 15 s to 23 s (both of those: 4 steps) on 16 vCPUs (AMD EPYC), summing to 75 s.", "r²SCAN+rVV10 single point with band energies (10 atoms, 112 k-points, bands at 114 k-points, cell with vacuum): 20 s on 16 vCPUs (AMD EPYC).", "Together these used 2.4 vCPU-hours."]}}